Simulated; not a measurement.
{"defect": "a dangling bond on Si, backed by two Si and one Ge", "passivant": "F", "place": "0.6 Å into the Si₀.₅Ge₀.₅ from interface 4, the lower (001) face of Si₀.₅Ge₀.₅ under SiO₂", "stack": "HfO₂/SiO₂ on Si₀.₅Ge₀.₅(001)", "series": ["one dangling bond's passivants (at H116, a dangling bond on Si, backed by two Si and one Ge) in a stack of HfO₂/SiO₂ on Si₀.₅Ge₀.₅(001), by the passivant", "F on the dangling bonds in a stack of HfO₂/SiO₂ on Si₀.₅Ge₀.₅(001)", "F, at the dangling bond that H116 leaves in a stack of HfO₂/SiO₂ on Si(001), and in stacks of the same bonding, by the channel's share of Ge"], "model": "The clean cell has 289 atoms and is 10.9 × 10.9 Å in the plane. It repeats 16 Å of Si₀.₅Ge₀.₅, 6 Å of amorphous SiO₂, 10 Å of amorphous HfO₂ and 6 Å of amorphous SiO₂, with no vacuum. The cell is a periodic stack of 16 Å of Si₀.₅Ge₀.₅(001), at Si's r²SCAN lattice in the plane, and 10 Å of amorphous HfO₂, of about 9.5 g/cm³, with 6 Å of amorphous SiO₂ between them on each side. The alloy is ordered, and its outermost plane on each face is all Si. The channel's two faces have 24 Si–O and 4 Si–H bonds, and 2 Si–Si between their own atoms. The film has just enough oxygen to close every shell. The learned potentials NEP89 and PET-MAD melted the film and cooled it over about 160 ps, with restraints that kept the faces' chosen bonds, the layers and a small dipole, and kept it from crystallising. It was chosen from several such quenches for a clean gap and a weak field in the channel, in r²SCAN, as HfO₂/SiO₂ on Si(001), whose elements were then changed. r²SCAN made and undid 12 defects in it, to let it settle, and relaxed its atoms and its period. A real interface has many local structures, and this is only one model.", "method": "Plane-wave PAW DFT in our DFT code, with waves that fade out about a cutoff of 510 eV and end at 561, the one k-point (¼, ¼, ¼) and 0.01 eV of Gaussian smearing. The meta-GGA r²SCAN and the screened hybrid HSE06 each relaxed all the atoms, at a fixed lattice. The learned potential PET-MAD, which knows no charge, relaxed 11 starts of the bare defect and 40 with the passivant, and proposed their forms. Rough neutral single points, and then the relaxed states' orbitals, suggested which charges could be stable with the Fermi level between about -1.6 and 2.5 eV on HSE06's scale below. No charge past ±4 was tried, nor past ±2 in a cell that differs from the clean one only by an O atom or an added H. r²SCAN relaxed the likeliest forms, and any that were built by rule, with the charge +1, 0 or −1 when bare and 0 with the passivant. In each charge that the passivated one held, it also relaxed any new form among the lowest two that another learned potential found from those forms and 32 or more distortions. For the passivated defect that search had two rounds, whose starts and forms are counted together, repeats included. The second had more and other distortions, and handed up to twice as many forms to r²SCAN. HSE06 relaxed the lowest of them, and further starts. Each charge's lowest state was then solved again with a free spin and a search for lower electronic states. A charge counts only if it stays at the defect, and its periodic images are removed by this study's own solution of Komsa and Pasquarello's model for layered dielectrics. The single points are only of the charges that HSE06 holds. So small a cell can't show a shallow level. A layer's band edges are calculated apart, in the same functional on a k-mesh, and lined up by the potential at its inner atoms. They are the bulk material's, and lack a thin layer's confinement, though a monolayer's are those of the lone sheet. A crystal's have r²SCAN's shift from spin–orbit coupling, which nothing else has, and a glass's lie in the tails of its bands. No energy has vibrations or temperature.", "known_errors": "Against 10 measured activation energies of H₂'s reaction with dangling bonds and of the H's loss, with zero-point terms, HSE06 was 0.35 eV off on average (16% of their size). That missed our marks, but beat predicting no change between like cases. The others' mean misses were: HISS 0.36 eV (17%), r²SCAN 0.39 eV (18%). At the Si and Ge of a channel, its barriers counted from H₂ in the gas were on average 0.33 eV too low (21%), and its energies to free an H atom 0.48 eV too high (18%). Some of the measured barriers count from H₂ dissolved in the oxide, which could move that first error by 0.1 eV (6%) either way. Those are all in Si, SiGe, SiC or SiO₂, and no other material's, passivant's or step's energy was checked. r²SCAN's anharmonic X–H stretches were on average 2.6% from 12 measured ones, some of them on free surfaces. That failed our check, as it did no better between like cases than predicting no change. Against 10 measured levels of dangling bonds at Si and SiC under SiO₂, HSE06 was 0.58 eV off on average (28% of the gap). That failed our check, as it did no better between like cases than predicting no change. On Si its +1/0 levels were on average 0.31 eV too low (28%), and its 0/−1 levels 0.13 eV too high (12%). On SiC those of a C adatom over a second-layer C, which may not be the measured centre, were 2.01 eV too high (62%). Against 46 measured levels of main-group defects in bulk crystals, placed in the middle of such stacks' channels, HSE06 gave a value for 43, and was 0.13 eV off on average (7% of the gap). That missed our marks, but beat predicting no change between like cases. Against 24 measured levels of transition metals placed likewise, HSE06 was 0.18 eV off on average (13% of the gap). That passed our check. Against 9 measured levels in insulators, which are less surely assigned, HSE06 gave a value for 7, and was 0.54 eV off on average (8% of the insulator's calculated gap), mostly too low. That missed our marks, but beat predicting no change between like cases. Against 36 measured valence offsets at insulators, HSE06 was 0.73 eV off on average (36% of their size), mostly too low. That missed our marks, but beat predicting no change between like cases. HSE06's isotropic hyperfine couplings were a median of 22% from 9 measured ones. That missed our marks, but beat predicting no change between like cases. This stack's HSE06 barrier for holes from amorphous HfO₂ into amorphous SiO₂, as a mean over its interfaces, is 0.54 eV (53%) under the median of 2 laboratories' measurements. This stack's HSE06 barrier for electrons from Si₀.₅Ge₀.₅ into amorphous SiO₂, as a mean over its interfaces, is 0.75 eV (24%) under one laboratory's measurement. A 4×4 k-mesh moved r²SCAN's formation energies of seven defects by up to 0.03 eV (about 1%) in a stack on Si that is 12 Å wide, and a Si vacancy's by 0.18 eV (about 5%) in one of 11 Å. The search for forms had one round unless the method says two, and it can miss a lower one, above all in a glass. After one round, a harder search put some charge over 0.1 eV lower in r²SCAN in 18 of 70 random defects, by 0.55 eV on average (19% of those formation energies) and up to 1.3. After two, a third round did so in 8 of 50 others, by 0.47 eV on average (23% of those formation energies) and up to 1.0. A state with fewer than two unpaired electrons had our DFT code's light search for lower electronic states, and its standard one lowered none of 180 such states. In 139 defects, VASP's r²SCAN levels on the same structures differed by 0.02 eV on average (0.8% of the first layer's HSE06 gap). In 73 cases drawn at random, a wider search from another seed found a passivated form over 0.1 eV lower in r²SCAN for 21, by up to 3.44 eV (74% of its binding energy). In 69 cases, VASP's r²SCAN binding energy on the same structures differed by 0.03 eV on average (0.5%).", "notes": ["The stack was built round an H atom at this site, so a larger passivant may have less room than one that was there as the insulator grew.", "In each charge the search preferred forms in which the passivant stays as a cap on that atom. One with other bonds can be lower.", "The lone interstitial: In HSE06's charge +1 it brings the new bonds Si52–F290 and Si63–F290. In HSE06's charge −1 it brings the new bond Si58–F290.", "Bare: At a level outside the gap of Si₀.₅Ge₀.₅, one of the two charges would in time give its carrier to those bands. It stays at the defect here, since this thin cell's gap is wider or its own atoms hold it.", "With the passivant: No other charge was run, as no form had an orbital at the defect that could take one in that range. This cell can't show a shallow level."], "conventions": "Edges, levels and orbitals count from each functional's own valence edge of Si₀.₅Ge₀.₅, where that layer comes nearest to the bare defect, though a lone interstitial inside that layer counts from the edge at its own place. A built-in field makes that edge vary with depth, which moves any energy that changes the charge. A binding energy is what it takes to remove the passivant, and a reaction energy is negative where passivation gives energy off. An energy at an edge or at mid-gap has the Fermi level there in Si₀.₅Ge₀.₅, and each defect in its lowest held charge. Atoms keep their numbers in the clean stack, added ones follow those, and z runs across the layers. Each near atom is at its periodic image nearest the defect, so a bond may cross the cell's edge. An IAO charge is an atom's charge in our DFT code's intrinsic atomic orbitals.", "band_edges_eV": {"HSE06": {"Si₀.₅Ge₀.₅": {"valence": 0.0, "conduction": 0.74}, "amorphous HfO₂": {"valence": -3.73, "conduction": 1.82}, "amorphous SiO₂": {"valence": -4.29, "conduction": 3.18}}, "HISS": {"Si₀.₅Ge₀.₅": {"valence": 0.0, "conduction": 0.98}, "amorphous HfO₂": {"valence": -4.19, "conduction": 2.17}, "amorphous SiO₂": {"valence": -4.85, "conduction": 3.7}}, "TASK": {"Si₀.₅Ge₀.₅": {"valence": 0.0, "conduction": 0.72}, "amorphous HfO₂": {"valence": -3.48, "conduction": 1.83}, "amorphous SiO₂": {"valence": -4.07, "conduction": 4.43}}, "r²SCAN": {"Si₀.₅Ge₀.₅": {"valence": 0.0, "conduction": 0.42}, "amorphous HfO₂": {"valence": -3.21, "conduction": 1.24}, "amorphous SiO₂": {"valence": -3.66, "conduction": 2.7}}, "G₀W₀ from HSE06, in the bulk crystal, on HSE06's scale, with no like correction to the defect's levels": {"known_error": "G₀W₀'s edges aren't shown to be better than the hybrids'. It has no vertex terms or vibrations, its gap of Si is 1.41 eV, or 26% over the 1.12 measured at room temperature, and a start from r²SCAN made seven crystals' gaps 6 to 15% narrower.", "Si₀.₅Ge₀.₅": {"valence": -0.55, "conduction": 0.43}}}, "binding_energy_eV": {"against a free F atom": {"with both in charge 0": {"HSE06": 5.34, "HISS": 5.48, "r²SCAN": 5.51}, "at the valence edge": {"HSE06": 5.34, "HISS": 5.48, "r²SCAN": 5.51}, "at mid-gap": {"HSE06": 5.27, "HISS": 5.48, "r²SCAN": 5.39}, "at the conduction edge": {"HSE06": 4.9, "HISS": 5.09, "r²SCAN": 5.18}}, "against interstitial F, as found at one place 6.6 Å into the Si₀.₅Ge₀.₅": {"at the valence edge, where HSE06 gives that the charge +1": {"HSE06": 2.46, "r²SCAN": 2.61}, "at mid-gap, where HSE06 gives that the charge −1": {"HSE06": 2.69, "r²SCAN": 2.5}, "at the conduction edge, where HSE06 gives that the charge −1": {"HSE06": 1.95, "r²SCAN": 2.08}}}, "reaction_energy_at_mid-gap_eV": {"exchanging atoms with F₂ molecules": {"HSE06": -4.49, "HISS": -4.84, "r²SCAN": -4.53}, "from HF, giving off 1/2 H₂": {"HSE06": -1.58, "HISS": -1.79, "r²SCAN": -1.72}}, "effect on the gap of Si₀.₅Ge₀.₅": {"bare, it has a deep level in the gap; with the passivant, it is neutral across the gap": ["HSE06", "HISS", "r²SCAN"]}, "lowest_held_charges_as_the_Fermi_level_rises_through_that_gap": {"bare": {"HSE06": ["0", "−1"], "HISS": ["0", "−1"], "TASK": ["0", "−1"], "r²SCAN": ["0", "−1"]}, "passivated": {"HSE06": ["0"], "HISS": ["0"], "r²SCAN": ["0"]}}, "charge_transition_levels_eV": {"bare": {"+1/0": {"HSE06": -0.37, "HISS": -0.36, "TASK": -0.55}, "0/−1": {"HSE06": 0.29, "HISS": 0.59, "TASK": 0.22, "r²SCAN": 0.09}}, "passivated": "No deep level was found."}, "agreement_of_the_functionals": {"spread_of_the_binding_energy_at_mid-gap": "0.21 eV, or 4% of HSE06's binding energy", "all_give_the_reaction_with_the_elements_one_sign": true, "all_give_one_effect_on_the_gap": true}, "bare_at_mid-gap_in_HSE06": [{"charge": "−1", "net_spin_moment_mu_B": 0, "atoms": [{"atom": "Si6", "bonds_angstrom": {"Si16": 2.359, "Ge9": 2.401, "Si5": 2.427}, "bond_angles_degrees": [95.2, 97.5, 101.5], "iao_charge": -0.3, "iao_charge_in_the_clean_stack": 0.09}], "largest_move_of_a_host_atom_angstrom": {"within 5 Å": 0.37, "beyond": 0.04}, "localised_orbitals": [{"eV": -0.1, "spin": "both", "filling": 1.0, "share_on_the_near_atoms": 0.68, "largest_shares": {"Si6": 0.33, "Si5": 0.06, "Si16": 0.05}}], "included_correction_for_periodic_images_eV": -0.03}], "passivated_in_HSE06": [{"charge": "0", "net_spin_moment_mu_B": 0, "atoms": [{"atom": "F290", "bonds_angstrom": {"Si6": 1.612}, "iao_charge": -0.53}, {"atom": "Si6", "bonds_angstrom": {"F290": 1.612, "Si16": 2.313, "Ge9": 2.353, "Si5": 2.444}, "bond_angles_degrees": [106.7, 106.7, 108.3, 109.8, 111.6, 113.5], "iao_charge": 0.6, "iao_charge_in_the_clean_stack": 0.09}], "new_bonds_angstrom": {"Si6–F290": 1.61}, "largest_move_of_a_host_atom_angstrom": {"within 5 Å": 0.13, "beyond": 0.03}, "included_correction_for_periodic_images_eV": 0.0, "near_atoms_angstrom": {"Si6": [-0.26, -0.24, 0.72], "F290": [0.26, 0.24, -0.72], "Si16": [-1.08, 1.58, 1.89], "Ge9": [1.6, -1.08, 1.88], "Si5": [-1.9, -2.05, 0.62], "O276": [1.11, -0.62, -2.96], "O213": [-0.79, 1.46, -2.77], "Si131": [-0.42, -0.04, -3.22], "O161": [-1.62, -0.95, -2.66], "O111": [2.3, -2.2, -1.03], "O115": [-2.28, -2.66, -0.86], "O117": [-2.5, 2.44, -0.95], "Si243": [2.42, -1.53, -2.5], "Si257": [-1.93, 2.58, -2.47], "Ge21": [-2.46, 0.22, 3.24], "Ge22": [0.37, -2.56, 3.29], "O113": [3.33, 2.42, -1.02], "Si13": [-3.74, -1.11, 1.72], "O180": [1.41, 3.52, -2.18]}}], "run_times": ["r²SCAN relaxation in our DFT code, 13 runs (288 to 290 atoms): 192 to 1,544 s each on 16 vCPUs (AMD EPYC, Intel Xeon).", "search of the defect's forms with the learned potential PET-MAD, 5 runs (288 to 290 atoms): 184 to 586 s each on 16 vCPUs (AMD EPYC, Intel Xeon).", "r²SCAN single point with a search for lower states in our DFT code, 5 runs (288 to 289 atoms): 277 to 972 s each on 32 vCPUs (AMD EPYC, Intel Xeon).", "r²SCAN rough single points on the proposed forms in our DFT code, 11 runs (288 to 290 atoms): 151 to 646 s each on 16 vCPUs (AMD EPYC, AMD EPYC 9755, Intel Xeon).", "r²SCAN relaxation in our DFT code, 9 runs (288 to 290 atoms): 235 to 2,041 s each on 32 vCPUs (AMD EPYC, AMD EPYC 9755, Intel Xeon).", "HSE06 relaxation in our DFT code, 4 runs (288 to 289 atoms): 32 to 46 s each on one H200.", "HSE06 single point with a search for lower states in our DFT code, 4 runs (288 to 289 atoms): 74 to 88 s each on one H200.", "HISS single point with a search for lower states in our DFT code, 4 runs (288 to 289 atoms): 98 to 109 s each on one H200.", "TASK single point with a search for lower states in our DFT code, 4 runs (288 to 289 atoms): 223 to 827 s each on 32 vCPUs (AMD EPYC, Intel Xeon).", "r²SCAN relaxation in our DFT code, 19 runs (289 to 290 atoms): 16 to 42 s each on one H100.", "relaxations with a learned potential, and not DFT, 8 runs (289 to 290 atoms): 5 to 14 s each on one shared H100.", "r²SCAN single point with a search for lower states in our DFT code, 4 runs (289 to 290 atoms): 22 to 25 s each on one H100.", "HSE06 relaxation in our DFT code, 5 runs (289 to 290 atoms): 27 to 64 s each on one H100.", "HSE06 single point with a search for lower states in our DFT code, 4 runs (289 to 290 atoms): 84 to 94 s each on one H100.", "HISS single point with a search for lower states in our DFT code (289 atoms): 107 s on one H100."]}